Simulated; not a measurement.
{"formula": "LuRuB4", "space_group": "Pbam", "property": "Bader charges", "method": {"name": "r²SCAN, with Bader's analysis of the density", "program": "our DFT code", "known_error": "In our tests on over 100 crystals, our DFT code's and VASP's mean charges of an element differed by 0.01 e in the median, and by about 0.3 e at most, in perchlorates, where our DFT code's match a calculation with all the electrons."}, "notes": ["A Bader charge is not an oxidation state: in a salt it's usually smaller, and in an alloy it also counts how the atoms share the space.", "Our own script averages the atoms' charges, and gives any maximum of the density on a bond between two like atoms of a non-metal or metalloid to those atoms.", "Electrons between the atoms, as in an electride, count as an atom's unless the density has a maximum there."], "values": {"mean_charges_e": {"Lu": 1.79, "Ru": 0.02, "B": -0.45}, "mean_basin_volumes_Å3": {"Lu": 12.0, "Ru": 13.8, "B": 8.3}}, "structure": {"cell": {"a": 5.894, "b": 11.392, "c": 3.5}, "sites": [["Lu", "4g", 0.1292, 0.1499, 0], ["Ru", "4g", 0.1412, 0.4069, 0], ["B", "4h", 0.0234, 0.6928, 0.5], ["B", "4h", 0.1131, 0.5475, 0.5], ["B", "4h", 0.1349, 0.9703, 0.5], ["B", "4h", 0.2085, 0.814, 0.5]], "relaxed_in": "r²SCAN", "starting_structure": "a calculated one from the Materials Project"}, "ground_state": {"method": "r²SCAN", "program": "our DFT code", "energy_above_hull_meV_per_atom": 0, "magnetic_order": "none"}, "run_times": {"this_property": ["Our DFT code, r²SCAN single point with Bader charges (24 atoms, 360 k-points): 30 s on 16 vCPUs (AMD EPYC)."]}}